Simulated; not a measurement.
{"formula": "Ti4SnTe8", "space_group": "F-43m", "property": "Bader charges", "method": {"name": "r²SCAN+rVV10, with Bader's analysis of the density", "program": "our DFT code", "known_error": "In our tests on over 100 crystals, our DFT code's and VASP's mean charges of an element differed by 0.01 e in the median, and by about 0.3 e at most, in perchlorates, where our DFT code's match a calculation with all the electrons."}, "notes": ["Sites are numbered by element in the order of the structure's list, and are given only where an element's atoms differ by 0.05 e or more.", "A Bader charge is not an oxidation state: in a salt it's usually smaller, and in an alloy it also counts how the atoms share the space.", "Our own script averages the atoms' charges, and gives any maximum of the density on a bond between two like atoms of a non-metal or metalloid to those atoms.", "Electrons between the atoms, as in an electride, count as an atom's unless the density has a maximum there.", "The values leave out spin–orbit coupling.", "The remaining notes are on the crystal's structure and ground state.", "r²SCAN+rVV10 can give a metal moments that are too large, or that the real one lacks, and can choose the wrong order."], "caution": "The crystal's structure or ground state is in some doubt; see the notes after the results.", "structure": {"cell": {"a": 11.419}, "sites": [["Ti", "16e", 0.3941, 0.3941, 0.3941], ["Sn", "4a", 0, 0, 0], ["Te", "16e", 0.1411, 0.1411, 0.1411], ["Te", "16e", 0.6298, 0.6298, 0.6298]], "relaxed_in": "r²SCAN+rVV10", "starting_structure": "a calculated one from the Alexandria database"}, "values": {"mean_charges_e": {"Ti": 1.43, "Sn": 0.73, "Te": -0.8}, "charges_of_unlike_sites_e": {"Te1": -0.7, "Te2": -0.91}, "mean_basin_volumes_Å3": {"Ti": 11.8, "Sn": 26.5, "Te": 37.3}}, "ground_state": {"method": "r²SCAN+rVV10", "program": "our DFT code", "energy_above_hull_meV_per_atom": 50, "magnetic_order": "antiferromagnetic", "kind_of_order_is_decided_in_this_method": false}, "notes_on_the_results": {"notes": ["The remaining notes are on the crystal's structure and ground state.", "The magnetic order is undecided, since the lowest states are too close to rank with confidence.", "In its magnetic order, a distortion strains the crystal by up to 0.2% and shifts atoms by up to 0.04 Å, which is averaged out in the structure that is given."]}, "run_times": {"this_property": ["Our DFT code, r²SCAN+rVV10 single point with Bader charges (26 atoms, 108 k-points, spin-polarised): 1.7 min on 16 vCPUs (Intel Xeon)."]}}